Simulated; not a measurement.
{"formula": "LaRh4Ir2", "space_group": "I4/mmm", "property": "electric field gradients and quadrupole couplings", "method": {"name": "r²SCAN", "program": "dft", "known_error": "In our tests on 74 crystals, 83 quadrupole couplings of various elements lay typically 10% from the measured ones, and within 25% four times in five, though small ones can be far off."}, "notes": ["Spin–orbit coupling is left out, which can move the gradients at and beside Ir. In our tests it moved some heavy elements' by next to nothing, and Bi's in Bi₂Se₃ by over half."], "caution": "Some of these results are doubtful; see the notes after them.", "structure": {"cell": {"a": 6.618, "c": 5.228}, "sites": [["La", "2a", 0, 0, 0], ["Rh", "8h", 0.2991, 0.2991, 0], ["Ir", "4d", 0, 0.5, 0.25]], "relaxed_in": "r²SCAN", "starting_structure": "a calculated one from the Alexandria database"}, "values": {"sites": null}, "ground_state": {"method": "r²SCAN", "program": "dft", "energy_above_hull_meV_per_atom": 70, "magnetic_order": "none"}, "notes_on_the_results": {"notes": ["The gradients are for atoms at rest. Vzz is the tensor's principal value of largest size, in 10²¹ V/m², and η its asymmetry. C_Q is the size of eQVzz/h, for ¹⁹¹Ir, which has spin 3/2 and Q = +816 mb (Stone, IAEA, INDC(NDS)-0833, 2021). None is given as a value, since a gradient at Ir didn't settle.", "The gradient at Ir didn't settle, since its Vzz of about +0.64 changes by 0.49 on a coarser mesh of k-points.", "Vzz at other sites: La −1.21, Rh −3.20.", "At another element's site that isn't called unsure, a coarser mesh of k-points may change the gradient by up to a quarter, or by 0.04 × 10²¹ V/m² where it is small."]}, "run_times": {"this_property": ["r²SCAN single point with electric field gradients (7 atoms, 16×16×16 k-mesh, 800 eV cutoff): 54 s on 16 vCPUs (Intel Xeon).", "r²SCAN single point with electric field gradients (7 atoms, 12×12×12 k-mesh, 800 eV cutoff): 1.7 min on 4 vCPUs (Intel Xeon).", "Together these used 21 vCPU-minutes."]}}